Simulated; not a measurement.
{"formula": "La2Zn4GaGe3", "space_group": "P-4m2", "property": "plasma frequency and Fermi velocity", "method": {"name": "r²SCAN", "program": "The DFT code and BoltzTraP2 26.3.1", "known_error": "In our tests on 28 metals, its plasma frequencies missed the measured ones by 13% in the median and were mostly too high, most of all in the magnets Fe and FeSn, at 1.7 and 2.6 times the measured."}, "notes": ["BoltzTraP2 interpolated the bands from 4554 irreducible k-points. The sums over the Fermi surface are at 300 K, without spin–orbit coupling. The plasma frequency is Drude's, unscreened. All electrons are taken to have one mean free path λ, which isn't calculated. Correlations that make electrons heavier are left out."], "values": {"plasma_frequency_eV": 4.04, "rms_fermi_velocity_1e5_m_per_s": 8.02, "resistivity_times_mean_free_path_1e-16_ohm_m2": 26.0, "lowest_plasma_frequency_eV": 2.04, "highest_plasma_frequency_eV": 4.73, "resistivity_times_mean_free_path_along_best_axis_1e-16_ohm_m2": 19.7, "resistivity_times_mean_free_path_along_worst_axis_1e-16_ohm_m2": 72.2}, "structure": {"cell": {"a": 4.376, "c": 10.272}, "sites": [["La", "2g", 0, 0.5, 0.2542], ["Zn", "1a", 0, 0, 0], ["Zn", "1b", 0.5, 0.5, 0], ["Zn", "2g", 0, 0.5, 0.627], ["Ga", "1c", 0.5, 0.5, 0.5], ["Ge", "1d", 0, 0, 0.5], ["Ge", "2g", 0, 0.5, 0.8657]], "relaxed_in": "r²SCAN", "starting_structure": "a calculated one from the Alexandria database"}, "ground_state": {"method": "r²SCAN", "program": "dft", "energy_above_hull_meV_per_atom": 15, "magnetic_order": "none"}, "notes_on_the_results": {"notes": ["The plasma frequency is 4.73 eV in the ab plane and 2.04 along c, with a root mean square of 4.04. On their own k-mesh, these sums have 0.19 states per eV and atom at the Fermi level.", "The resistivity times λ is 19.7 × 10⁻¹⁶ Ω m² in the ab plane and 72.2 along c, with a harmonic mean of 26.0."]}, "run_times": {"this_property": ["r²SCAN single point with band energies (10 atoms, 256 k-points, bands at 50 k-points): 31 s on 4 vCPUs (AMD EPYC).", "r²SCAN single point with band energies, 11 runs (10 atoms, 256 k-points): from 14 s (bands at 115 k-points) to 99 s (bands at 2,277 k-points) on 16 vCPUs (AMD EPYC), summing to 7.7 min.", "BoltzTraP2, band interpolation and Boltzmann transport, 5 runs (10 atoms, 5 bands): from 4 s (50 irreducible k-points) to 20 s (1,672 irreducible k-points) on 4 vCPUs (AMD EPYC), summing to 39 s.", "BoltzTraP2, band interpolation and Boltzmann transport (10 atoms, 5 bands, 4,554 irreducible k-points): 2.0 min on 32 vCPUs (AMD EPYC).", "Together these used 3.2 vCPU-hours."]}}